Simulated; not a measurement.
{"material": "amorphous Hf₅₇Ti₂₄Al₁₁Si₈ oxide", "nominal_atomic_percent": {"Al": 3.74, "Hf": 19.35, "O": 66.04, "Si": 2.72, "Ti": 8.15}, "how_its_cells_were_made": "The learned potential PET-MAD-S 1.6 cooled 6 melts of about 100 atoms (starting temperature 4000 to 4500 K) at 89 to 99 K/ps, with its pressure corrected to DFT's, to 45% of their starting temperature, and then to 300 K in a few ps. VASP, in r²SCAN+rVV10 without spin, then relaxed each glass's atoms and volume at 0 K. Springs kept the hot anions from pairing. So fast a quench leaves more disorder than a real glass has, and the composition may really crystallise or unmix.", "cell": "Number 5 of 6. One cell's values scatter about the glass's.", "atoms_in_the_cell": {"Al": 2, "Hf": 20, "O": 67, "Si": 3, "Ti": 9}, "structure": {"method": "A learned potential's quench, last relaxed in r²SCAN+rVV10 by our DFT code.", "cubic_cell_side_angstrom": 10.764, "positions_angstrom": {"Al": [[7.85, 2.01, 7.01], [4.12, 6.48, 1.84]], "Hf": [[0.25, 6.53, 5.58], [5.69, 7.37, 7.28], [10.61, 0.07, 1.91], [1.44, 8.54, 3.43], [2.58, 1.07, 3.27], [4.85, 9.05, 4.45], [6.27, 8.37, 0.1], [8.29, 0.67, 10.43], [1.0, 0.03, 5.97], [8.54, 4.32, 4.23], [1.77, 4.61, 3.49], [5.53, 0.31, 1.83], [6.12, 10.41, 7.76], [9.47, 7.71, 0.88], [7.74, 0.61, 4.3], [3.29, 3.23, 0.95], [0.39, 5.5, 9.96], [3.12, 5.3, 7.66], [8.86, 7.43, 8.38], [10.36, 3.32, 1.53]], "O": [[7.76, 0.82, 8.53], [10.5, 3.97, 3.47], [8.32, 9.13, 4.54], [4.9, 1.1, 8.33], [2.78, 7.7, 1.67], [9.53, 5.52, 8.74], [0.34, 8.66, 5.29], [1.4, 9.63, 7.73], [5.48, 6.67, 0.64], [6.45, 9.96, 3.36], [10.65, 7.62, 9.7], [4.16, 10.61, 3.38], [4.88, 5.69, 8.77], [1.02, 6.55, 3.71], [5.77, 8.73, 8.97], [9.72, 9.83, 0.17], [10.58, 3.52, 10.23], [9.69, 0.17, 5.89], [2.11, 9.06, 10.13], [6.92, 0.65, 6.18], [1.08, 4.22, 8.17], [4.42, 5.92, 6.18], [5.32, 7.37, 3.1], [5.07, 9.35, 6.41], [7.28, 6.13, 7.74], [7.52, 8.74, 7.21], [3.04, 8.41, 4.57], [5.57, 3.9, 1.54], [4.77, 3.25, 9.91], [9.71, 4.86, 5.84], [3.69, 5.17, 0.62], [0.93, 10.58, 3.83], [6.52, 1.8, 3.01], [6.51, 4.76, 4.32], [8.26, 3.64, 2.22], [0.7, 1.92, 7.04], [0.95, 1.79, 2.04], [6.51, 3.14, 7.77], [2.0, 10.08, 1.76], [2.5, 1.06, 5.27], [3.79, 3.45, 7.53], [6.95, 10.21, 0.52], [6.23, 7.4, 5.22], [7.24, 4.59, 10.07], [3.93, 1.39, 1.42], [3.71, 7.72, 7.86], [6.9, 1.89, 0.56], [9.45, 7.32, 6.48], [8.65, 6.41, 3.87], [0.03, 0.78, 9.4], [10.09, 5.82, 0.88], [9.56, 1.59, 0.83], [2.26, 2.44, 10.1], [1.46, 4.55, 5.57], [9.12, 3.12, 7.71], [10.52, 8.68, 2.26], [2.98, 3.05, 3.13], [1.46, 4.31, 1.42], [7.69, 7.95, 1.83], [2.21, 6.22, 9.39], [8.0, 7.7, 10.15], [9.63, 9.39, 8.17], [8.24, 2.55, 5.22], [1.5, 6.73, 7.07], [4.48, 9.45, 0.76], [9.21, 0.57, 3.11], [3.64, 5.58, 3.35]], "Si": [[6.82, 2.94, 1.81], [4.97, 2.71, 8.36], [2.88, 9.1, 0.8]], "Ti": [[7.48, 7.71, 3.64], [0.19, 9.75, 9.29], [0.84, 2.42, 9.13], [0.14, 3.62, 6.69], [5.15, 5.88, 4.47], [5.38, 5.0, 10.42], [2.14, 7.93, 8.44], [7.9, 4.51, 8.44], [9.16, 9.18, 6.13]]}}, "density": {"method": "The volume that VASP's r²SCAN+rVV10 gave after the learned potential's quench.", "known_error": "It was 4% from the measured density (root mean square) in 45 oxide glasses and dense films.", "g_per_cm3": 6.94}, "thermal_conductivity": {"method": "Calculated by the harmonic theory of Allen and Feldman, in r²SCAN+rVV10 without spin, by our plane-wave PAW DFT code. That relaxed the cell's atoms again at its volume, to 0.003 eV/Å, and found its force constants by perturbation theory, at 500 eV and Γ. They were interpolated to 4×4×4 wavevectors, with the long-ranged forces of the Born charges. A mode's diffusivity sums its couplings to the others by the heat flux, and we gave that sum's delta function a Gaussian's standard deviation of 1.2 meV, which is four spacings of the lower half of the modes. The modes have Bose–Einstein statistics, and the structure is frozen at every temperature. Anharmonicity, the long free paths of sound waves, any electrons' heat and a film's interfaces are left out.", "known_error": "It usually reads low, and it failed its check on films. For about 55 bulk oxide glasses at room temperature, it gave a median 0.8 of the measured value, and 0.65 to 1.1 for eight in ten. About a quarter of those were measured as diffusivities, which we multiplied by our own heat capacities. For 19 oxide and nitride films the median was 0.8 too, but that range was 0.5 to 1.6, and it predicted the changes between one laboratory's films no better than assuming none. In–Zn and In–Ga–Zn oxides read 0.45 to 0.75, and no oxide of Hf or Zr could be checked. Other temperatures are nearly unchecked, and the cold values can be much lower still, as Si₃N₄'s was at 100 K.", "at_300_k_w_per_m_k": 0.805, "along_x_y_and_z_at_300_k_w_per_m_k": [0.795, 0.799, 0.82], "by_temperature_w_per_m_k": {"100 K": 0.364, "150 K": 0.521, "200 K": 0.644, "250 K": 0.736, "300 K": 0.805, "400 K": 0.894, "500 K": 0.945, "600 K": 0.977}}, "dielectric_response": {"method": "Perturbation theory in r²SCAN+rVV10 by our DFT code, on a shifted 2×2×2 mesh, with the ions' part from the harmonic modes at Γ. One soft mode can dominate that part in a cell.", "known_error": "These weren't themselves checked against measurements. In 356 oxide cells both constants were a median 2% above those of a method in VASP, whose static constant erred by about 25% against measured oxides. That one was 1.6 to 1.8 times too high for five of nine films with much La or Zr, and only 0.4 to 0.6 of the four highest measured constants, those of Nb₂O₅, SrTa₂O₆, LaLuO₃ and a bismuth borate.", "electronic_dielectric_constant": 4.25, "static_dielectric_constant": 18.1, "mean_born_charges_e": {"Al": 3.17, "Hf": 5.04, "O": -2.39, "Si": 3.68, "Ti": 4.66}}, "run_times": ["r²SCAN+rVV10 relaxation, perturbation theory with a field and Allen–Feldman sums in our DFT code (101 atoms): 779 s on 16 vCPUs (AMD EPYC)."]}